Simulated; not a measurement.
{"material": "amorphous As₇S₇₃Te₂₀", "family": "infrared chalcogenide glasses", "design": {"base": "S", "second": "As", "second_percent": 7, "third": "Te", "third_percent": 20, "fourth": null, "fourth_percent": 0}, "nominal_atomic_percent": {"As": 7.0, "S": 73.0, "Te": 20.0}, "method": "One cell of this glass, which learned potentials quenched from the melt and DFT then relaxed. One cell's values scatter about the glass's. The melts were cooled under a load, which was chosen to bring six trial glasses near their measured densities. So fast a quench leaves more disorder than a real glass has, and the composition may really crystallise or unmix. VASP then calculated the cells in r²SCAN+rVV10 at one k-point, without spin. A cell counts as relaxed if no force is over 0.15 eV/Å. A learned potential proposes how the ions follow a strain or a field, and directions in which it slides are pinned. That can leave one cell's modulus a fifth too high. The moduli are Voigt's averages, an upper bound. Neighbours are counted within 0.4 Å of the sum of their covalent radii but not across four-membered rings, and their means are over the atoms. The mean bond length averages each kind of bond's median. The formation energy is from the elements' crystals and molecules, whose runs had their own cutoff and k-meshes, with no correction. The electrons' responses are plain r²SCAN's. The spectrum is of independent electrons on a finer mesh, with the empty bands raised by HSE06's shift. Tauc's line is fitted where α is 100,000 to 400,000 per cm. The index is at 1550 nm, from that spectrum alone. The index leaves out the defects' absorption, below the Tauc gap or under 0.25 eV in r²SCAN. A nearly gapless cell's index can be a fifth from the others'.", "check_against_measurements": {"summary": "Against measurements on chalcogenide films and glasses, this method's mean error, and its root-mean-square error in a change, were: density 3% low and 4% (32 cases, and 1 with no value); Young's modulus 14% low and 20% (32 cases); index 7% high and 11% (18 cases); dielectric constant κ 4% high and 24% (8 cases, and 2 with no value); Tauc gap 22% low and 29% (27 cases). Over amorphous materials of all sorts, they were 1% high and 2% for 50 bond lengths, and 1% high and 13% for 53 coordination numbers. Between like materials the Tauc gap did no better than predicting no change. There were too few cases to judge dielectric constant κ. No formation energy or thermal conductivity was compared.", "properties": {"density": {"bar": "met", "least_change_taken_as_resolved": "10%"}, "Young's modulus": {"bar": "missed, with an error in a change of 20%, against a bar of 13% and 44% for predicting no change", "least_change_taken_as_resolved": "22%"}, "refractive index": {"bar": "missed, with an error in a change of 11%, against a bar of 3.5% and 22% for predicting no change", "least_change_taken_as_resolved": "13%"}, "mean bond length": {"bar": "missed, with an error in a change of 2.7% among films, against a bar of 2% and 22% for predicting no change", "least_change_taken_as_resolved": "4%"}, "mean coordination number": {"bar": "missed, with an error in a change of 13% (15% among films), against a bar of 10% and 69% for predicting no change", "least_change_taken_as_resolved": "17%"}}, "failed": {"Tauc gap, between like materials": "an error in a change of 29%, against a bar of 9% and 24% for predicting no change"}}, "atoms_in_the_cell": {"As": 8, "S": 74, "Te": 20}, "density_g_per_cm3": 3.188, "youngs_modulus_gpa": 12.406, "mean_coordination": 2.196, "mean_bond_length_angstrom": 2.31, "formation_energy_ev_per_atom": 0.085, "bulk_modulus_gpa": 10.74, "shear_modulus_gpa": 4.744, "failures": [], "structure_from_the_learned_potential": {"cubic_cell_side_angstrom": 14.225, "positions_angstrom": {"As": [[3.044, 0.585, 3.468], [11.455, 5.285, 8.843], [12.644, 10.166, 10.616], [12.887, 0.631, 3.296], [4.808, 5.064, 10.301], [4.85, 12.206, 1.751], [10.692, 1.24, 5.514], [5.911, 12.197, 12.527]], "S": [[2.211, 13.599, 7.205], [9.285, 4.115, 11.329], [0.906, 1.058, 12.09], [12.074, 8.045, 10.393], [4.857, 0.254, 2.023], [3.246, 10.108, 9.68], [11.024, 3.259, 0.605], [11.185, 3.435, 7.596], [1.795, 5.284, 13.518], [9.757, 8.801, 13.112], [12.025, 0.234, 7.086], [11.811, 13.387, 12.785], [2.508, 2.304, 12.253], [0.835, 12.446, 0.7], [11.241, 13.614, 4.316], [8.554, 8.966, 6.702], [8.86, 5.112, 5.965], [13.25, 6.74, 12.713], [7.893, 2.478, 4.464], [10.569, 11.131, 10.27], [3.316, 4.868, 8.487], [9.747, 1.993, 1.613], [0.514, 2.755, 2.193], [4.955, 9.072, 6.862], [3.424, 7.595, 1.243], [6.162, 11.413, 3.529], [5.166, 8.404, 0.579], [11.341, 4.248, 10.903], [4.351, 6.595, 4.714], [5.784, 7.976, 5.367], [5.252, 12.011, 5.277], [4.577, 9.456, 13.1], [10.541, 10.435, 1.622], [4.013, 12.047, 9.752], [8.175, 0.397, 7.773], [11.976, 10.262, 5.076], [6.311, 13.96, 8.488], [1.247, 11.339, 4.239], [10.115, 8.776, 8.02], [2.815, 13.062, 11.01], [13.486, 13.403, 9.697], [2.008, 10.964, 0.002], [10.16, 12.462, 1.303], [11.945, 2.544, 4.141], [8.224, 3.851, 9.632], [10.81, 10.724, 8.285], [8.283, 6.152, 0.673], [1.256, 10.427, 9.249], [9.013, 9.469, 0.649], [8.215, 1.599, 0.301], [4.081, 6.887, 11.227], [12.475, 2.153, 13.878], [2.496, 6.655, 8.036], [3.751, 2.537, 4.401], [8.351, 6.127, 4.274], [10.025, 12.647, 13.498], [2.2, 1.754, 1.662], [8.425, 13.421, 6.196], [1.87, 4.203, 11.76], [12.881, 10.327, 12.938], [5.872, 1.377, 11.713], [14.062, 5.447, 14.107], [0.896, 10.198, 7.266], [6.996, 5.061, 13.713], [3.921, 10.592, 5.895], [2.838, 8.898, 2.742], [7.14, 14.058, 11.782], [13.705, 5.023, 8.919], [0.348, 0.59, 4.805], [2.66, 7.673, 4.434], [11.5, 1.146, 12.373], [7.439, 10.896, 11.652], [6.694, 12.137, 0.514], [4.768, 1.862, 6.066]], "Te": [[11.849, 6.213, 5.478], [0.396, 7.25, 9.359], [13.475, 8.518, 5.126], [12.166, 1.593, 9.059], [0.329, 12.633, 6.215], [10.417, 6.475, 13.664], [0.598, 8.98, 13.134], [5.059, 1.561, 9.298], [6.997, 5.912, 9.032], [6.043, 8.622, 11.379], [9.524, 8.28, 4.546], [13.774, 7.943, 2.239], [6.395, 3.122, 0.783], [13.737, 11.631, 2.587], [7.286, 0.236, 4.147], [0.209, 4.918, 5.704], [11.412, 6.512, 2.303], [1.274, 0.346, 9.661], [6.578, 3.61, 6.273], [1.135, 4.955, 3.149]]}}, "structure_relaxed_by_dft": {"cubic_cell_side_angstrom": 14.223, "positions_angstrom": {"As": [[2.914, 0.588, 2.652], [11.267, 5.085, 8.862], [12.74, 9.931, 11.192], [12.671, 0.355, 3.247], [4.148, 4.865, 10.133], [4.943, 12.31, 1.228], [10.636, 0.83, 5.668], [6.174, 12.233, 12.033]], "S": [[2.226, 13.447, 7.029], [9.01, 5.835, 11.06], [1.304, 0.779, 12.056], [11.907, 7.901, 10.738], [4.603, 0.365, 1.141], [3.097, 9.808, 9.74], [10.853, 3.416, 0.457], [11.015, 3.146, 7.825], [2.385, 5.078, 13.283], [9.418, 9.07, 13.74], [12.142, 14.214, 7.16], [11.926, 13.446, 13.093], [2.945, 1.957, 12.101], [0.7, 12.219, 0.627], [11.327, 13.204, 4.498], [8.847, 9.468, 6.897], [8.313, 5.534, 6.718], [13.594, 6.325, 12.92], [7.948, 2.614, 5.137], [10.9, 11.226, 10.607], [2.782, 4.908, 8.225], [9.579, 2.115, 1.434], [0.244, 2.823, 2.31], [4.952, 9.725, 6.583], [4.005, 7.399, 1.344], [6.299, 12.013, 3.101], [5.46, 8.721, 0.736], [10.5, 4.474, 10.954], [4.805, 6.884, 4.799], [6.143, 8.438, 5.588], [4.972, 12.494, 4.61], [4.728, 9.434, 13.15], [10.384, 10.861, 2.09], [4.045, 11.617, 9.373], [7.963, 13.971, 7.561], [12.273, 9.812, 5.492], [5.908, 13.991, 8.112], [1.27, 11.149, 4.1], [10.068, 8.943, 8.446], [3.212, 12.917, 10.658], [13.625, 13.199, 9.807], [1.994, 10.925, 14.042], [9.952, 12.805, 1.49], [11.668, 2.193, 4.151], [7.421, 4.983, 9.967], [11.211, 10.695, 8.678], [8.418, 6.16, 1.198], [1.19, 10.204, 9.056], [8.872, 9.682, 1.368], [8.05, 1.848, 0.076], [3.924, 6.788, 10.916], [12.433, 2.347, 13.949], [2.262, 6.827, 7.986], [3.619, 2.519, 3.674], [8.213, 6.352, 4.88], [10.057, 12.797, 13.676], [1.684, 1.962, 1.201], [8.055, 13.141, 5.772], [2.211, 3.84, 11.623], [12.808, 9.749, 13.49], [6.198, 1.205, 11.541], [0.515, 5.139, 14.094], [1.263, 10.08, 7.024], [6.976, 5.428, 14.127], [3.985, 10.787, 5.091], [2.781, 8.503, 2.541], [7.529, 13.926, 11.331], [13.558, 4.968, 9.131], [0.339, 0.415, 4.546], [3.015, 7.636, 4.565], [11.7, 1.15, 12.441], [7.662, 10.681, 11.404], [6.823, 12.364, 0.026], [4.234, 1.914, 5.576]], "Te": [[11.852, 5.931, 5.651], [14.159, 7.312, 9.291], [13.817, 8.147, 6.1], [12.298, 1.332, 9.179], [0.339, 12.615, 5.955], [10.349, 6.8, 14.09], [0.708, 8.677, 13.303], [5.684, 1.884, 9.127], [6.696, 6.591, 8.361], [6.137, 8.726, 11.327], [9.947, 8.321, 5.015], [14.003, 7.401, 2.592], [6.314, 3.335, 0.857], [13.728, 11.137, 2.501], [7.399, 0.665, 3.984], [0.131, 4.426, 5.837], [11.471, 6.326, 2.771], [1.411, 0.12, 9.57], [5.83, 3.57, 6.136], [1.24, 4.874, 3.416]]}}, "run_times": ["melt and quench on a learned NEP in LAMMPS, and an anneal on PET-MAD-S 1.6, 6 runs (98 to 102 atoms): 1,192 to 1,257 s each on 4 vCPUs (AMD EPYC).", "r²SCAN+rVV10 relaxation in VASP, 6 runs (98 to 102 atoms): 470 to 3,306 s each on 16 vCPUs (AMD EPYC, Intel Xeon).", "r²SCAN response to a field in VASP, 3 runs (98 to 102 atoms): 1,685 to 3,492 s each on 16 vCPUs (AMD EPYC, Intel Xeon).", "r²SCAN+rVV10 force constants in VASP, with no result: 484 s on 16 vCPUs (AMD EPYC).", "r²SCAN+rVV10 elastic constants in VASP, 5 runs (98 to 102 atoms): 887 to 3,141 s each on 16 vCPUs (AMD EPYC, Intel Xeon).", "HSE06 levels in VASP, 3 runs (98 to 102 atoms): 199 to 290 s each on 16 vCPUs (AMD EPYC, Intel Xeon).", "r²SCAN optical spectrum in VASP, 3 runs (98 to 102 atoms): 681 to 773 s each on 16 vCPUs (AMD EPYC).", "r²SCAN+rVV10 force constants in VASP, 2 runs (98 to 102 atoms): 604 to 761 s each on 16 vCPUs (AMD EPYC, Intel Xeon)."]}